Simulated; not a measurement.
{"formula": "Zr9Al4O3", "space_group": "P6_3/mmc", "property": "electric field gradients and quadrupole couplings", "method": {"name": "r²SCAN", "program": "dft", "known_error": "In our tests on 74 crystals, 83 quadrupole couplings of various elements lay typically 10% from the measured ones, and within 25% four times in five, though small ones can be far off."}, "notes": ["The gradients are for atoms at rest. Vzz is the tensor's principal value of largest size. A coupling is the size of eQVzz/h, for the isotope's tabulated quadrupole moment Q (Stone, IAEA, INDC(NDS)-0833, 2021). A site's number counts its element's sites in the structure's order."], "caution": "Some of these results are doubtful; see the notes after them.", "structure": {"cell": {"a": 8.584, "c": 8.484}, "sites": [["Zr", "6h", 0.4507, 0.9014, 0.25], ["Zr", "12k", 0.2083, 0.4166, 0.5662], ["Al", "2a", 0, 0, 0], ["Al", "6h", 0.1128, 0.2256, 0.25], ["O", "6g", 0.5, 0, 0]], "relaxed_in": "r²SCAN", "starting_structure": "a guess, made by putting other elements into another crystal's structure, and relaxing or resizing it with learned potentials"}, "values": {"sites": {"Zr1": {"Vzz_1e21_V_per_m2": 0.94, "asymmetry": 0.27, "isotope": "91Zr", "quadrupole_coupling_size_MHz": 3.99, "highest_NQR_line_MHz": 1.18}, "Zr2": {"Vzz_1e21_V_per_m2": 4.13, "asymmetry": 0.61, "isotope": "91Zr", "quadrupole_coupling_size_MHz": 17.6, "highest_NQR_line_MHz": 4.96}, "Al1": {"Vzz_1e21_V_per_m2": 0.93, "asymmetry": 0.0, "Vzz_axis": "along c", "isotope": "27Al", "quadrupole_coupling_size_MHz": 3.29, "highest_NQR_line_MHz": 0.987}, "Al2": {"Vzz_1e21_V_per_m2": -0.87, "asymmetry": 0.23, "Vzz_axis": "at right angles to c", "isotope": "27Al", "quadrupole_coupling_size_MHz": 3.09, "highest_NQR_line_MHz": 0.918}, "O": {"Vzz_1e21_V_per_m2": -1.01, "asymmetry": 0.02, "isotope": "17O", "quadrupole_coupling_size_MHz": 0.625, "highest_NQR_line_MHz": 0.188}}}, "ground_state": {"method": "r²SCAN", "program": "dft", "energy_above_hull_meV_per_atom": 12, "magnetic_order": "none"}, "notes_on_the_results": {"notes": ["By Löwdin's projections, Al1's p orbital along the axis of Vzz holds 0.67 electrons, and the two across it 0.83 each on average; Al2's p orbital along the axis of Vzz holds 0.91 electrons, and the two across it 0.79 each on average. These counts move charge from anions to cations, so they compare only between sites with like neighbours, and to about 0.03 electron. In our tests an imbalance of under 0.2 electron followed the gradient poorly.", "At Zr1, Zr2 and O, a coarser mesh of k-points may change the gradient by up to a quarter, or by 0.04 × 10²¹ V/m² where it is small."]}, "run_times": {"this_property": ["r²SCAN single point with electric field gradients, 2 runs (32 atoms): 7 s (5×5×5 k-mesh) and 11 s (6×6×6 k-mesh) on 16 vCPUs (AMD EPYC).", "r²SCAN single point (32 atoms, 6×6×6 k-mesh): 22 s on 16 vCPUs (AMD EPYC).", "Together these used 11 vCPU-minutes."]}}